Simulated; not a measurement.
{"material": "amorphous As₃₃Sb₂₆Se₄₁", "family": "selector and phase-change alloys", "design": {"base": "Se", "second": "Sb", "second_percent": 26, "third": "As", "third_percent": 33, "fourth": null, "fourth_percent": 0}, "nominal_atomic_percent": {"As": 33.0, "Sb": 26.0, "Se": 41.0}, "method": "One cell of this glass, which learned potentials quenched from the melt and DFT then relaxed. One cell's values scatter about the glass's. The melts were cooled under a load, which was chosen to bring six trial glasses near their measured densities. So fast a quench leaves more disorder than a real glass has, and the composition may really crystallise or unmix. VASP then calculated the cells in r²SCAN+rVV10 at one k-point, without spin. A cell counts as relaxed if no force is over 0.15 eV/Å. A learned potential proposes how the ions follow a strain or a field, and directions in which it slides are pinned. That can leave one cell's modulus a fifth too high. The moduli are Voigt's averages, an upper bound. Neighbours are counted within 0.4 Å of the sum of their covalent radii but not across four-membered rings, and their means are over the atoms. The mean bond length averages each kind of bond's median. The formation energy is from the elements' crystals and molecules, whose runs had their own cutoff and k-meshes, with no correction. The electrons' responses are plain r²SCAN's. The spectrum is of independent electrons on a finer mesh, with the empty bands raised by HSE06's shift. Tauc's line is fitted where α is 100,000 to 400,000 per cm. The index is at 1550 nm, from that spectrum alone. The index leaves out the defects' absorption, below the Tauc gap or under 0.25 eV in r²SCAN. A nearly gapless cell's index can be a fifth from the others'.", "check_against_measurements": {"summary": "Against measurements on chalcogenide films and glasses, this method's mean error, and its root-mean-square error in a change, were: density 3% low and 4% (32 cases, and 1 with no value); Young's modulus 14% low and 20% (32 cases); index 7% high and 11% (18 cases); dielectric constant κ 4% high and 24% (8 cases, and 2 with no value); Tauc gap 22% low and 29% (27 cases). Over amorphous materials of all sorts, they were 1% high and 2% for 50 bond lengths, and 1% high and 13% for 53 coordination numbers. Between like materials the Tauc gap did no better than predicting no change. There were too few cases to judge dielectric constant κ. No formation energy or thermal conductivity was compared.", "properties": {"density": {"bar": "met", "least_change_taken_as_resolved": "10%"}, "Young's modulus": {"bar": "missed, with an error in a change of 20%, against a bar of 13% and 44% for predicting no change", "least_change_taken_as_resolved": "22%"}, "refractive index": {"bar": "missed, with an error in a change of 11%, against a bar of 3.5% and 22% for predicting no change", "least_change_taken_as_resolved": "13%"}, "mean bond length": {"bar": "missed, with an error in a change of 2.7% among films, against a bar of 2% and 22% for predicting no change", "least_change_taken_as_resolved": "4%"}, "mean coordination number": {"bar": "missed, with an error in a change of 13% (15% among films), against a bar of 10% and 69% for predicting no change", "least_change_taken_as_resolved": "17%"}}, "failed": {"Tauc gap, between like materials": "an error in a change of 29%, against a bar of 9% and 24% for predicting no change"}}, "atoms_in_the_cell": {"As": 32, "Sb": 26, "Se": 40}, "density_g_per_cm3": 5.121, "youngs_modulus_gpa": 20.211, "mean_coordination": 2.694, "mean_bond_length_angstrom": 2.598, "formation_energy_ev_per_atom": -0.056, "refractive_index": 3.679, "tauc_gap_ev": 0.981, "bulk_modulus_gpa": 17.756, "shear_modulus_gpa": 7.712, "hse06_gap_between_levels_at_gamma_ev": 1.058, "failures": ["It gave no response to a field. The electrons didn't reach self-consistency."], "structure_from_the_learned_potential": {"cubic_cell_side_angstrom": 14.011, "positions_angstrom": {"As": [[10.894, 4.552, 0.187], [3.719, 6.836, 2.522], [4.351, 8.159, 11.476], [8.903, 2.406, 11.566], [0.626, 10.133, 1.187], [2.304, 12.767, 11.58], [5.788, 5.9, 1.412], [2.684, 2.032, 13.211], [8.863, 0.184, 12.904], [7.275, 3.799, 12.72], [4.543, 9.352, 0.696], [11.202, 0.784, 13.417], [2.086, 1.127, 10.928], [5.396, 5.418, 7.249], [11.173, 3.013, 12.288], [5.145, 10.853, 9.479], [4.427, 2.015, 10.741], [5.913, 10.914, 13.38], [7.585, 2.609, 0.827], [11.321, 2.327, 5.132], [0.789, 8.67, 3.247], [1.999, 6.266, 0.789], [2.348, 4.007, 1.829], [9.544, 3.641, 2.015], [2.463, 8.493, 7.162], [12.967, 11.397, 2.51], [4.059, 7.143, 8.513], [5.857, 8.802, 8.317], [12.616, 0.146, 11.501], [13.256, 8.283, 0.247], [13.909, 6.699, 2.068], [12.539, 9.419, 3.942]], "Sb": [[9.893, 4.556, 5.83], [8.448, 2.762, 8.832], [2.216, 5.139, 10.825], [13.848, 3.272, 5.377], [0.311, 1.466, 0.34], [5.546, 12.273, 3.256], [8.442, 0.777, 5.719], [1.572, 1.016, 7.86], [10.865, 1.341, 2.596], [13.097, 7.061, 11.743], [9.885, 9.492, 6.413], [11.321, 12.236, 10.203], [8.012, 7.529, 9.581], [7.331, 12.492, 8.908], [6.009, 8.117, 5.692], [11.964, 0.465, 7.055], [4.669, 1.71, 6.523], [10.709, 9.231, 0.031], [2.893, 0.969, 3.506], [8.83, 5.932, 13.244], [3.895, 13.642, 13.826], [13.509, 10.887, 5.938], [1.685, 11.13, 9.563], [13.01, 6.7, 7.646], [13.965, 12.316, 12.904], [7.555, 8.623, 2.263]], "Se": [[9.172, 12.136, 11.724], [10.053, 8.029, 2.246], [7.475, 9.988, 4.567], [3.029, 4.965, 3.931], [8.899, 7.154, 7.076], [9.923, 0.32, 8.731], [3.587, 11.85, 7.964], [6.685, 5.13, 9.324], [5.602, 3.566, 1.833], [12.927, 10.348, 11.522], [0.034, 12.972, 8.604], [13.891, 2.951, 8.129], [10.613, 4.081, 8.27], [0.602, 0.72, 5.333], [6.783, 2.827, 5.478], [11.321, 12.321, 5.655], [10.017, 5.998, 10.966], [2.877, 9.411, 12.957], [7.5, 11.461, 0.994], [4.242, 5.889, 12.321], [12.007, 6.023, 5.301], [3.586, 10.887, 2.222], [0.035, 3.307, 2.232], [3.657, 9.15, 5.195], [5.539, 0.914, 8.864], [12.394, 9.296, 7.831], [6.607, 8.696, 12.295], [5.694, 0.439, 12.058], [8.961, 10.336, 8.7], [1.385, 13.646, 1.831], [0.18, 4.789, 12.486], [6.764, 12.876, 6.356], [3.345, 12.81, 4.774], [1.122, 6.712, 6.198], [3.577, 3.864, 7.522], [7.117, 6.25, 3.399], [1.254, 7.532, 10.303], [8.708, 14.008, 3.25], [5.199, 0.575, 2.042], [11.12, 11.588, 1.008]]}}, "structure_relaxed_by_dft": {"cubic_cell_side_angstrom": 14.142, "positions_angstrom": {"As": [[10.866, 4.42, 0.28], [3.714, 6.773, 2.611], [4.292, 7.333, 11.602], [8.791, 2.096, 11.851], [0.523, 10.085, 0.933], [2.298, 12.609, 11.738], [5.832, 5.689, 1.745], [2.495, 2.11, 13.112], [8.945, 14.135, 13.216], [7.218, 3.463, 13.169], [4.76, 9.501, 0.352], [11.327, 0.594, 13.662], [2.109, 0.831, 10.973], [4.814, 6.234, 7.518], [11.059, 2.813, 12.571], [5.356, 11.398, 9.662], [4.462, 1.82, 10.866], [6.126, 11.247, 13.398], [7.631, 2.416, 1.193], [11.468, 2.557, 5.255], [0.905, 8.82, 3.096], [2.015, 6.265, 0.791], [2.266, 3.988, 1.816], [9.597, 3.618, 2.205], [2.637, 9.396, 6.798], [13.058, 11.45, 2.288], [3.841, 8.253, 8.672], [6.032, 9.326, 8.546], [12.71, 0.14, 11.634], [13.294, 8.169, 0.201], [14.052, 6.756, 2.12], [12.854, 9.621, 3.94]], "Sb": [[10.148, 5.027, 5.729], [8.672, 2.961, 8.628], [1.995, 4.326, 11.52], [14.023, 3.443, 5.31], [0.172, 1.554, 0.221], [5.281, 11.947, 3.312], [8.844, 0.293, 5.761], [1.833, 1.191, 7.623], [11.065, 1.418, 2.809], [13.221, 6.911, 11.834], [10.114, 9.776, 6.384], [11.442, 12.341, 10.272], [7.891, 7.562, 10.012], [7.461, 12.892, 8.777], [6.454, 8.376, 6.004], [12.29, 0.667, 7.102], [4.227, 2.742, 6.751], [10.709, 8.978, 0.156], [2.988, 0.886, 3.285], [8.691, 5.673, 13.531], [4.284, 13.257, 13.793], [13.796, 11.225, 5.941], [1.651, 11.221, 9.532], [13.435, 7.097, 7.611], [14.028, 12.327, 12.954], [7.778, 8.456, 2.398]], "Se": [[9.152, 12.291, 11.702], [10.286, 7.819, 2.434], [7.819, 10.08, 4.521], [2.792, 4.977, 3.971], [9.243, 7.481, 7.158], [10.218, 0.74, 8.778], [3.668, 12.236, 8.159], [6.424, 5.53, 9.203], [5.726, 3.391, 2.372], [12.938, 10.444, 11.503], [14.116, 12.986, 8.662], [0.02, 3.083, 8.006], [10.731, 4.512, 8.199], [0.663, 0.874, 5.256], [7.905, 2.785, 6.069], [11.65, 12.657, 5.543], [9.59, 5.667, 11.115], [3.053, 9.051, 12.853], [7.384, 11.472, 1.258], [4.093, 5.246, 12.82], [12.479, 6.238, 5.296], [3.407, 11.011, 1.693], [14.105, 3.317, 2.198], [4.152, 9.32, 4.958], [5.521, 1.466, 8.7], [12.635, 9.638, 7.8], [6.525, 7.883, 12.343], [5.838, 0.128, 11.859], [9.007, 10.71, 8.589], [1.266, 13.845, 1.676], [14.059, 4.734, 13.025], [6.686, 13.075, 6.242], [3.162, 12.952, 4.751], [1.387, 7.383, 6.112], [3.096, 4.643, 8.061], [7.05, 6.289, 3.772], [1.191, 7.235, 10.527], [8.873, 0.014, 3.191], [5.321, 0.156, 2.055], [11.069, 11.4, 0.973]]}}, "run_times": ["melt and quench on a learned NEP in LAMMPS, and an anneal on PET-MAD-S 1.6, 6 runs (98 to 102 atoms): 1,310 to 1,411 s each on 4 vCPUs (AMD EPYC).", "r²SCAN+rVV10 relaxation in VASP, 6 runs (98 to 102 atoms): 488 to 1,453 s each on 16 vCPUs (AMD EPYC, Intel Xeon).", "r²SCAN response to a field in VASP, 3 runs (98 to 102 atoms): 1,302 to 6,201 s each on 16 vCPUs (AMD EPYC, Intel Xeon).", "r²SCAN+rVV10 force constants in VASP, 3 runs (98 to 102 atoms): 456 to 1,061 s each on 16 vCPUs (AMD EPYC, Intel Xeon).", "r²SCAN+rVV10 elastic constants in VASP, 6 runs (98 to 102 atoms): 638 to 1,163 s each on 16 vCPUs (AMD EPYC, Intel Xeon).", "HSE06 levels in VASP, 4 runs (98 to 102 atoms): 212 to 258 s each on 16 vCPUs (AMD EPYC).", "r²SCAN optical spectrum in VASP, 4 runs (98 to 102 atoms): 411 to 770 s each on 16 vCPUs (AMD EPYC, Intel Xeon).", "r²SCAN response to a field in VASP, with no result: 4,260 s on 16 vCPUs (AMD EPYC)."]}